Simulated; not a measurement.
{"formula": "ZnAl2Se4", "space_group": "I-4", "property": "point defect", "of": {"defect": "Si on Al's site", "site": ["Al", "2c", 0, 0.5, 0.25]}, "method": {"name": "DD-RSH-CAM supercell at one k-point, with the atoms held where r²SCAN left them after a search in PBEsol, and corrected for its size", "program": "VASP 6.6.1, with our DFT code for the band gap and the permittivities, and pydefect 0.10.1 for the correction", "known_error": "Seventeen donors' levels were 0.19 eV from measured ones on average, but the six deeper than 0.1 eV were 0.4 off and the worst 1.7."}, "notes": ["Only the nearest neighbours are listed, so longer bonds may be left out.", "The remaining notes are on the crystal's structure and ground state.", "The gap in r²SCAN is typically 20 to 30% too narrow, by our tests."], "caution": "Some of these results are doubtful; see the notes after them.", "structure": {"cell": {"a": 5.571, "c": 10.909}, "sites": [["Zn", "2a", 0, 0, 0], ["Al", "2b", 0, 0, 0.5], ["Al", "2c", 0, 0.5, 0.25], ["Se", "8g", 0.2385, 0.2511, 0.6313]], "relaxed_in": "r²SCAN", "starting_structure": "a measured one from the Crystallography Open Database"}, "values": {"host_band_gap_eV": 3.91, "stable_charges": [1, -1], "transition_levels": [{"charges": "+1/-1", "above_valence_band_eV": 3.15, "below_conduction_band_eV": 0.76}]}, "ground_state": {"method": "r²SCAN", "program": "our DFT code", "energy_above_hull_meV_per_atom": 0, "magnetic_order": "none"}, "notes_on_the_results": {"notes": ["Charges from +1 to −3 were calculated, in a supercell of 56 atoms whose images lie 11.1 Å apart. There, at one mean-value k-point, away from Γ, VASP relaxed 19 defect structures with PBEsol, and then, with r²SCAN, the best at each charge that the defect held. A relaxation stops, often at its first step in the second functional, once it is predicted to gain under 4 meV more in the first or 8 meV in the second, and that gain is counted. One that runs out of steps may have up to 50 meV left. The size correction (after Kumagai and Oba) uses a static permittivity of 8.3 to 8.4 by axis. Of two sites it is on the one that is lowest at a charge of +1, by 0.05 eV in PBEsol. Its other charges were started only there, and on another site its levels may differ.", "VASP then ran DD-RSH-CAM on six of the defect's structures and on the perfect cell, with the atoms held. Those are the states that were stable in r²SCAN or might become so, and the hybrid hasn't tested any other charge. The valence-band top is the perfect cell's highest level, moved by r²SCAN's step from its k-point to the true top, and the gap of 3.9 eV is DD-RSH-CAM's by our DFT code. DD-RSH-CAM's share of exact exchange falls from 100% at short range to 18% at long range, which is the inverse of the crystal's electronic permittivity, and is half way between at 0.4 Å.", "As the Fermi level rises through the gap, the defect's charge goes from +1 to −1. (+1/−1) lies 3.15 eV above the valence-band top and 0.76 eV below the conduction-band bottom. It takes more than one electron at once (negative U), and there the charge 0 lies 0.11 eV higher.", "Counting from the valence-band top, the study from r²SCAN's energies, in HSE06's gap of 3.3 eV, has (+1/0) at 2.52 eV; (0/−1) unsettled at 2.97 eV. That puts (+1/0) 0.77 eV below HSE06's conduction-band bottom. That study's energy at a charge of 0 isn't plain r²SCAN's, whose self-interaction tends to spread a carrier. The trapped electron's energy is taken from its orbital, as calculated in the same structure without that carrier. Not all of that study's levels are settled.", "At a charge of +1, it has 4 Se at 2.31 Å, where Al had 4 Se at 2.40 Å. At a charge of −1, it has 3 Se at 2.38 to 2.42 Å and 1 Al at 2.66 Å, where Al had 4 Se at 2.40 Å (of which 1 Se is now 3.82 Å away), and lies 1.5 Å off the site.", "With self-interaction taken out, the study in r²SCAN traps an electron 0.77 eV from the conduction-band bottom, at a charge of 0. Methods can differ by half an eV or more on such a carrier, even on one structure.", "The remaining notes are on the crystal's structure and ground state.", "Only estimates put some other structures of this formula higher, so one may still be lower. They rest partly on a stored DFT result in our DFT code's r²SCAN+rVV10, shifted by a fit to the scale of our DFT code's r²SCAN, and partly on a structure that a learned potential relaxed, and DFT didn't."]}, "run_times": {"this_property": ["Our DFT code, r²SCAN DFPT permittivity and Born charges with their ground state (7 atoms, 5×5×5 k-mesh, further k-points of its own for the field's response): 19 s on 16 vCPUs (AMD EPYC).", "Our DFT code, RPA@r²SCAN dielectric matrix at one q-point with its ground state (7 atoms, 4 k-points, 706 empty bands, 150 eV screening cutoff): 9 s on 16 vCPUs (AMD EPYC).", "Our DFT code, DD-RSH-CAM single point (7 atoms, 4×4×4 k-mesh): 47 s on 16 vCPUs (Intel Xeon Platinum 8124M).", "Our DFT code, DD-RSH-CAM's screened stand-in single point with band energies (7 atoms, 4×4×4 k-mesh, bands at 2 k-points): 31 s on 16 vCPUs (AMD EPYC).", "Our DFT code, r²SCAN single point (7 atoms, 4×4×4 k-mesh): 7 s on 4 vCPUs (Intel Xeon 6975P-C).", "Our DFT code, HSE06 single point with band energies (7 atoms, 4×4×4 k-mesh, bands at 2 k-points): 39 s on 16 vCPUs (Intel Xeon).", "Our DFT code, r²SCAN single point with band energies (7 atoms, 128 k-points, bands at 4 k-points): 8 s on 4 vCPUs (Intel Xeon 6975P-C).", "Our DFT code, r²SCAN DFPT Γ-point phonons, permittivity and Born charges with their ground state (7 atoms, 5×5×5 k-mesh, further k-points of its own for the field's response): 28 s on 16 vCPUs (AMD EPYC).", "pydefect, finite-size charge corrections, 28 runs: 1 to 4 s each on 4 vCPUs (AMD EPYC), summing to 65 s.", "Its runs, timed or not, include those on the perfect crystal, and the semilocal search for the defect's structures."]}}